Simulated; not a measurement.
{"formula": "Cs3Zr7BCl20", "space_group": "R-3c", "property": "surface energy and band edges", "of": {"face": "(0 0 0 1)", "terminations": ["5 Cl (out of ZrCl12), with 3 Zr at 1.58 Å, Cs3BCl6 at 2.92 Å, Cl at 3.34 Å, 3 Zr at 4.25 Å and ZrCl12 at 5.80 Å beneath it as cut", "Cl, with ZrCl7 (out of ZrCl12) at 2.44 Å and 3 Zr at 4.01 Å beneath it as cut"]}, "method": {"name": "r²SCAN+rVV10 on a slab, with HSE06 for the band edges that are marked so", "program": "dft", "known_error": "In our tests on ten faces, ionisation energies were on average 0.4 eV off in HSE06 and 0.8 in r²SCAN, and up to 1.1 and 1.7 too low (MgO), and seven faces' affinities 0.3 and 0.4 eV off on average, and up to 0.9 and 1.2; the surface energy is untested."}, "notes": ["The band edges are the crystal's own, and leave out the face's states in the gap, which either side may hold.", "The cut isn't flat, but goes round some atoms.", "The cut breaks 10.8 Cs–Cl (3.51 to 3.68 Å) and 2.2 Zr–Cl (2.74 Å) bonds per nm², for the two new faces together.", "The slab's two sides differ, so its energy and stress are their means, and any pair of numbers is in the order of the terminations.", "The slab is bare and stoichiometric. A learned potential (PET-OMat) chose its cut and starting positions, from which r²SCAN+rVV10 relaxed it, with its middle held. A reconstruction may have been missed.", "The remaining notes are on the crystal's structure and ground state.", "The gap of a halide in r²SCAN+rVV10 is typically 25 to 35% too narrow, by our tests."], "values": {"mean_surface_energy_J_per_m2": 0.37, "ionisation_energy_eV": [5.52, 5.88], "electron_affinity_eV": [4.1, 4.47], "ionisation_energy_hse06_eV": [5.71, 6.08], "electron_affinity_hse06_eV": [3.8, 4.17], "filled_surface_states_above_valence_top_eV": 0.25, "mean_tensile_surface_stress_averaged_over_directions_N_per_m": 0.1, "outer_atoms_move_out_from_slab_middle_A": [{"Cl": {"least": -0.23, "greatest": -0.03}}, {"Cl": 0.19}]}, "structure": {"cell": {"a": 12.672, "c": 34.634}, "sites": [["Cs", "18d", 0.5, 0, 0], ["Zr", "6a", 0, 0, 0.25], ["Zr", "36f", 0.0061, 0.1512, 0.0386], ["B", "6b", 0, 0, 0], ["Cl", "12c", 0, 0, 0.179], ["Cl", "18e", 0.1871, 0, 0.25], ["Cl", "18e", 0.6535, 0, 0.25], ["Cl", "36f", 0.006, 0.1655, 0.9152], ["Cl", "36f", 0.0056, 0.4941, 0.1664]], "relaxed_in": "r²SCAN+rVV10", "starting_structure": "a measured one from the Crystallography Open Database", "slab": {"atoms": 124, "thickness_A": 23.1, "surface_cell": {"a": 12.67, "b": 12.67, "gamma": 120.0}}}, "ground_state": {"method": "r²SCAN+rVV10", "program": "dft", "energy_above_hull_meV_per_atom": 1, "magnetic_order": "none"}, "run_times": {"this_property": ["The learned potential PET-OMat, first guess at the structure, which DFT may not use (62 atoms): 12 s on 4 vCPUs (AMD EPYC).", "The learned potential PET-OMat, screening and relaxations of candidate slabs, 4 runs: from 79 s (at most 128 atoms, 1 face) to 5.4 min (at most 200 atoms, 5 faces) on 16 vCPUs (Intel Xeon), summing to 14 min.", "r²SCAN+rVV10 single point, 15 runs: from 20 s (62 atoms, 1 k-point, cell with vacuum) to 3.6 min (124 atoms, 4 k-points, cell with vacuum) on 16 vCPUs (Intel Xeon), summing to 25 min.", "r²SCAN+rVV10 relaxation in a fixed cell, 6 runs (4 k-points, cell with vacuum): from 90 s (62 atoms, 6 steps) to 5.2 min (186 atoms, 4 steps) on 16 vCPUs (Intel Xeon), summing to 20 min.", "r²SCAN+rVV10 single point with band energies, 5 runs: from 20 s (62 atoms, 16 k-points, bands at 1 k-point) to 16 min (186 atoms, 4 k-points, bands at 12 k-points, cell with vacuum) on 16 vCPUs (Intel Xeon), summing to 28 min.", "HSE06 single point (62 atoms, 4 k-points): 38 s on 32 vCPUs (Intel Xeon).", "HSE06 single point, 3 runs (1 k-point, cell with vacuum): from 69 s (62 atoms) to 3.4 min (124 atoms) on 16 vCPUs (Intel Xeon), summing to 6.0 min.", "Together these used 25 vCPU-hours.", "These runs were for 3 cuts of its faces together."]}}